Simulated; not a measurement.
{"formula": "RbMg2Cd2Sb3", "space_group": "P-4m2", "property": "effective masses", "method": {"name": "r²SCAN+rVV10 without spin–orbit coupling or phonons, as the bare bands' conductivity masses, averaged over each edge's carriers at 300 K", "program": "The DFT code and BoltzTraP2 26.3.1", "known_error": "In our tests against HSE06 with spin–orbit coupling, r²SCAN's mean masses were 8% off for the electrons of 12 semiconductors and 13% off for the holes of nine, which were mostly too light."}, "notes": ["A carrier's mass is the harmonic mean over directions.", "The distance to the next band is the least at one k-point, among the states within 0.1 eV of the edge.", "Spin–orbit coupling on its heavy atoms can change the masses markedly.", "Coordinates of k are in the reciprocal axes of the conventional cell.", "The remaining notes are on the crystal's structure and ground state.", "Without spin–orbit coupling, a narrow gap in r²SCAN+rVV10 of a compound of Sb, Te, Hg or Tl can be too wide as well as too narrow.", "With spin–orbit coupling a gap in r²SCAN+rVV10 is usually too narrow, so it needn't be nearer the real one than the gap without."], "values": {"electron_mass_mₑ": 0.27, "electron_masses_by_direction_mₑ": {"in the ab plane": 0.18, "along c": 7.1}, "electron_density_of_states_mass_mₑ": 0.65, "effective_density_of_conduction_states_at_300_K_per_cm3": 1.3e+19, "conduction_bottom_at": "Z", "distance_to_the_next_conduction_band_eV": 0.44, "hole_mass_mₑ": 0.63, "hole_masses_by_direction_mₑ": {"in the ab plane": 1.1, "along c": 0.34}, "hole_density_of_states_mass_mₑ": 1.5, "effective_density_of_valence_states_at_300_K_per_cm3": 4.5e+19, "valence_top_at": "near k = (0.03, 0.03, 0)", "distance_to_the_next_valence_band_eV": 0.0}, "structure": {"cell": {"a": 4.673, "c": 11.228}, "sites": [["Rb", "1a", 0, 0, 0], ["Mg", "2g", 0, 0.5, 0.3349], ["Cd", "2g", 0, 0.5, 0.6655], ["Sb", "1d", 0, 0, 0.5], ["Sb", "2f", 0.5, 0.5, 0.1904]], "relaxed_in": "r²SCAN+rVV10", "starting_structure": "a calculated one from the Open Quantum Materials Database"}, "ground_state": {"method": "r²SCAN+rVV10", "program": "dft", "energy_above_hull_meV_per_atom": 0, "magnetic_order": "none"}, "run_times": {"this_property": ["r²SCAN+rVV10 single point with band energies, 2 runs (8 atoms, 100 k-points): 12 s (bands at 2 k-points) and 21 s (bands at 40 k-points) on 4 vCPUs (Intel Xeon).", "r²SCAN+rVV10 single point with band energies, 5 runs (8 atoms, 100 k-points): from 9 s (bands at 320 k-points) to 21 s (bands at 245 k-points) on 16 vCPUs, summing to 65 s.", "BoltzTraP2, band interpolation and Boltzmann transport (8 atoms, 5 bands, 638 irreducible k-points): 24 s on 4 vCPUs (Intel Xeon).", "Together these used 21 vCPU-minutes."]}}